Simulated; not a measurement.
{"formula": "LaAl3", "space_group": "Cmcm", "property": "orbital make-up of the electronic states", "method": {"name": "r²SCAN, with Löwdin's projections of the states", "program": "our DFT code", "known_error": "In our tests on 61 crystals, our DFT code and VASP agreed within 0.05 eV on a centre and 1 point on a share nine times in ten, but another choice of orbitals often changes a share by 10 to 60% of itself, and typically moves a centre by 0.1 eV, or by 0.3 for an early metal's d and 0.7 for a metal's p."}, "notes": ["Our DFT code projects the states on free atoms' orbitals, made orthogonal by Löwdin's method, and our own script averages over energy, so counts and shares are approximate.", "A shell's centre is the mean energy of the middle 80% of its filled states, over all its element's atoms, and its marks are the means around their 10% and 90% points. Its count includes its share of the bonds, so a formally empty shell has one too.", "Energies are from the Fermi level, and states are counted down to −12 eV, or −17 for La 5d and Al 3p. A shell may have gaps between its marks, so its centre is a mean and needn't be a level. Weight in a distant band can pull a mark far out, and the centre too.", "Densities of states are of both spins, and are converged to about 5%, except beside narrow peaks and in dips. Those at the Fermi level are averaged over about 0.1 eV, so beside a steep edge they take in its tail.", "The rest of the states lies in shells that aren't named, such as most elements' outer s, or in no orbital, as between the atoms. Most metals' empty p shells aren't projected on, so their neighbours' counts and shares take in part of that weight.", "The d shell of La is wide enough to take in part of the neighbours' states, so its weight in the filled states and at the Fermi level can be too high.", "The f shell of La is empty in the free atom, so its count is mixed in from other states, and its weight in the filled states and at the Fermi level depends much on the projection."], "caution": "The crystal's structure or ground state is in some doubt; see the notes after the results.", "structure": {"cell": {"a": 4.371, "b": 18.733, "c": 4.424}, "sites": [["La", "4c", 0, 0.1061, 0.25], ["Al", "4c", 0, 0.331, 0.25], ["Al", "4c", 0, 0.4675, 0.25], ["Al", "4c", 0, 0.7493, 0.25]], "relaxed_in": "r²SCAN", "starting_structure": "a calculated one from the Open Quantum Materials Database"}, "values": {"filled_shells": {"La 5d": {"electrons_per_atom": 2.3, "centre_eV": -2.12, "lower_mark_eV": -6.0, "upper_mark_eV": -0.5}, "La 4f": {"electrons_per_atom": 0.1, "centre_eV": -1.7, "lower_mark_eV": -4.5, "upper_mark_eV": -0.3}, "Al 3p": {"electrons_per_atom": 2.1, "centre_eV": -3.01, "lower_mark_eV": -6.8, "upper_mark_eV": -0.9}}, "states_at_the_fermi_level_per_eV_per_atom": 0.22, "mean_states_per_eV_per_atom_in_ranges_from_the_fermi_level": {"−1.5 to 0 eV": 0.43, "−0.3 to 0 eV": 0.19, "0 to 0.3 eV": 0.36, "0 to 1.5 eV": 0.64}, "shares_at_the_fermi_level_percent": {"Al 3p": 46, "La 5d": 34, "La 4f": 7, "the rest": 13}, "states_at_the_fermi_level_per_eV_per_atom_of_its_element": {"La 5d": 0.29, "La 4f": 0.06, "Al 3p": 0.13}}, "ground_state": {"method": "r²SCAN", "program": "our DFT code", "energy_above_hull_meV_per_atom": 9, "magnetic_order": "none"}, "notes_on_the_results": {"notes": ["Within 1.5 eV of the Fermi level the density of states, per eV and atom and averaged over about 0.1 eV, is highest (1.08) at the upper end of that range. Within 1.5 eV of the Fermi level it is lowest (0.16) at −0.10 eV.", "The remaining notes are on the crystal's structure and ground state.", "The crystal lies 9 meV per atom above another structure of this formula, one from the Materials Project in space group P6_3/mmc."]}, "run_times": {"this_property": ["Our DFT code, r²SCAN single point with density of states (8 atoms, 8×8×8 k-mesh, 3,840-point k-mesh for the density of states): 19 s on 16 vCPUs (AMD EPYC)."]}}